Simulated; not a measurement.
{"formula": "Sr3Te2Se", "space_group": "P-3m1", "property": "surface energy and band edges", "of": {"face": "(1 0 -1 1)", "termination": "half a plane of Se, with Sr at 0.68 Å beneath it as cut"}, "method": {"name": "r²SCAN+rVV10 on a slab, with HSE06 for the band edges that are marked so", "program": "dft", "known_error": "In our tests on ten faces, ionisation energies were on average 0.4 eV off in HSE06 and 0.8 in r²SCAN, and up to 1.1 and 1.7 too low (MgO), and seven faces' affinities 0.3 and 0.4 eV off on average, and up to 0.9 and 1.2; the surface energy is untested."}, "notes": ["The cut leaves half of one plane on each side, and a face that ends in a whole plane can have very different values.", "The cut breaks 7.2 Sr–Te (3.31 Å) and 5.4 Sr–Se (3.18 Å) bonds per nm², for the two new faces together.", "The slab is bare and stoichiometric. A learned potential (PET-OMat) chose its cut and starting positions, from which r²SCAN+rVV10 relaxed it, with its middle held. A reconstruction may have been missed.", "The remaining notes are on the crystal's structure and ground state.", "The gap in r²SCAN+rVV10 is typically 20 to 30% too narrow, by our tests.", "With spin–orbit coupling a gap in r²SCAN+rVV10 is usually too narrow, so it needn't be nearer the real one than the gap without."], "structure": {"cell": {"a": 4.61, "c": 11.32}, "sites": [["Sr", "1a", 0, 0, 0], ["Sr", "2d", "1/3", "2/3", 0.3467], ["Te", "2d", "1/3", "2/3", 0.8268], ["Se", "1b", 0, 0, 0.5]], "relaxed_in": "r²SCAN+rVV10", "starting_structure": "a calculated one from the Open Quantum Materials Database", "slab": {"atoms": 72, "thickness_A": 22.6, "surface_cell": {"a": 9.22, "b": 12.22, "gamma": 79.1}}}, "values": {"surface_energy_J_per_m2": 0.69, "ionisation_energy_eV": 4.93, "electron_affinity_eV": 2.84, "ionisation_energy_hse06_eV": 5.13, "electron_affinity_hse06_eV": 2.67, "gap_at_face_eV": 2.08, "tensile_surface_stress_averaged_over_directions_N_per_m": -0.1, "outer_atoms_move_out_from_slab_middle_A": {"Se": -0.2}}, "ground_state": {"method": "r²SCAN+rVV10", "program": "dft", "energy_above_hull_meV_per_atom": 15, "magnetic_order": "none"}, "notes_on_the_results": {"notes": ["The values leave out spin–orbit coupling, which takes the crystal's gap from 2.08 to 1.83 eV, and can move both band edges.", "Another cut of this face gives 0.67 J/m²."]}, "run_times": {"this_property": ["The learned potential PET-OMat, first guess at the structure, which DFT may not use (6 atoms): 13 s on 4 vCPUs (AMD EPYC).", "The learned potential PET-OMat, screening and relaxations of candidate slabs, 3 runs (at most 128 atoms): from 38 s (1 face) to 2.9 min (14 faces) on 16 vCPUs (AMD EPYC), summing to 4.2 min.", "r²SCAN+rVV10 relaxation in a fixed cell, 10 runs (cell with vacuum): from 26 s (24 atoms, 8 k-points, 5 steps) to 88 s (72 atoms, 4 k-points, 4 steps) on 16 vCPUs (AMD EPYC), summing to 8.8 min.", "r²SCAN+rVV10 single point, 13 runs (cell with vacuum): from 17 s (48 atoms, 2 k-points) to 75 s (72 atoms, 6 k-points) on 16 vCPUs (AMD EPYC), summing to 7.4 min.", "r²SCAN+rVV10 single point, 6 runs: from 11 s (6 atoms, 70 k-points) to 36 s (24 atoms, 6 k-points, cell with vacuum) on 4 vCPUs (AMD EPYC), summing to 2.2 min.", "r²SCAN+rVV10 single point with band energies, 5 runs (cell with vacuum): from 49 s (36 atoms, 10 k-points, bands at 18 k-points) to 3.4 min (72 atoms, 6 k-points, bands at 14 k-points) on 16 vCPUs (AMD EPYC), summing to 10 min.", "r²SCAN+rVV10 single point with band energies (6 atoms, 50 k-points, bands at 1 k-point): 6 s on 4 vCPUs (AMD EPYC).", "HSE06 single point with band energies (6 atoms, 50 k-points, bands at 1 k-point): 18 s on 16 vCPUs (AMD EPYC).", "HSE06 single point, 5 runs (cell with vacuum): from 45 s (30 atoms, 3 k-points) to 2.5 min (48 atoms, 4 k-points) on 16 vCPUs (AMD EPYC), summing to 7.8 min.", "Together these used 10 vCPU-hours.", "These runs were for 5 cuts of its faces together."]}}